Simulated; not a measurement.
{"formula": "RbAlF4", "space_group": "P4/mmm", "property": "dielectric response", "method": {"name": "r²SCAN perturbation theory, at 0 K", "program": "dft", "known_error": "In our tests against measurements, in r²SCAN, electronic permittivities of main-group and closed-shell compounds were typically 4% too high (65 crystals), and static ones under 20 were 4% off (85, mostly measured at room temperature)."}, "notes": ["The indices and the reflectance, at normal incidence, hold well below the gap and above the vibrations, and the polarisability is by Clausius and Mossotti's relation. A single permittivity is a mean over directions, and the single index and the reflectance follow from the mean electronic permittivity. The principal indices are listed lowest first, and the birefringence is their spread.", "Tensors have x along a and y in the plane of a and b, and a Born tensor is that of the atom at its site's listed position, with a row for each direction of the field. An element's sites are numbered in the structure's order.", "The listed frequencies are harmonic, at Γ and transverse, with each degenerate set given once. Stability away from Γ wasn't calculated.", "The remaining notes are on the crystal's structure and ground state.", "A measured crystal that otherwise matches it is reported with a distortion to a lower symmetry, which the calculated one lacks.", "The gap of a halide in r²SCAN is typically 25 to 35% too narrow, by our tests."], "structure": {"cell": {"a": 3.658, "c": 6.267}, "sites": [["Rb", "1a", 0, 0, 0], ["Al", "1d", 0.5, 0.5, 0.5], ["F", "2e", 0, 0.5, 0.5], ["F", "2h", 0.5, 0.5, 0.2186]], "relaxed_in": "r²SCAN", "starting_structure": "a calculated one from the Materials Project"}, "values": {"static_permittivity": 6.62, "electronic_permittivity": 2.0, "ionic_permittivity": 4.62, "refractive_index": 1.41, "principal_refractive_indices": [1.406, 1.418, 1.418], "birefringence": 0.012, "reflectance_below_the_gap": 0.029, "electronic_polarisability_Å3_per_formula_unit": 5.0, "static_permittivity_tensor": [[6.46, 0, 0], [0, 6.46, 0], [0, 0, 6.94]], "electronic_permittivity_tensor": [[2.01, 0, 0], [0, 2.01, 0], [0, 0, 1.98]], "born_charges_e": [{"site": "Rb", "mean": 1.24, "tensor": [[1.26, 0, 0], [0, 1.26, 0], [0, 0, 1.2]]}, {"site": "Al", "mean": 2.92, "tensor": [[2.97, 0, 0], [0, 2.97, 0], [0, 0, 2.82]]}, {"site": "F1", "mean": -1.04, "tensor": [[-1.64, 0, 0], [0, -0.71, 0], [0, 0, -0.77]]}, {"site": "F2", "mean": -1.04, "tensor": [[-0.94, 0, 0], [0, -0.94, 0], [0, 0, -1.24]]}], "infrared_active_frequencies_cm-1": [82, 85, 208, 329, 398, 601, 675], "permittivity_that_each_adds": [1.42, 1.43, 0.12, 1.14, 0.04, 0.27, 0.2], "other_optical_frequencies_cm-1": [234, 240, 537], "highest_polar_longitudinal_frequency_cm-1": 773}, "ground_state": {"method": "r²SCAN", "program": "dft", "energy_above_hull_meV_per_atom": 0, "magnetic_order": "none"}, "notes_on_the_results": {"notes": ["Of the 4.62 that the ions add to the mean permittivity, 1.43 comes from the vibration at 85 cm⁻¹ (kinetic energy 53% Rb, 34% F and 13% Al), 1.42 from that at 82 cm⁻¹ (54% Rb and 39% F) and 1.14 from that at 329 cm⁻¹ (54% Al and 46% F). The polar vibrations' mean frequency, weighted by what each adds and taken over inverse squares, is 104 cm⁻¹.", "The lowest optical vibration's kinetic energy is 54% Rb and 39% F, and the highest one's 63% Al and 37% F.", "The structure's symmetry forbids piezoelectricity."]}, "run_times": {"this_property": ["r²SCAN DFPT Γ-point phonons, permittivity and Born charges with their ground state (6 atoms, 100 k-points, further k-points of its own for the field's response): 24 s on 4 vCPUs (AMD EPYC)."]}}